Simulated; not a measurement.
{"formula": "KNaFeCl4", "space_group": "P2_1", "property": "magnetic ground state among collinear orders", "method": {"name": "r²SCAN+U+rVV10 (U = 2.5 eV on Fe)", "program": "dft", "known_error": "On oxides and halides with a U in our tests, it told rightly whether a magnet has a net moment or is an antiferromagnet in 158 of 184, missed measured ordered moments by 0.3 μB on average, and gave an order to 10 of 11 that really have none. Its competing phases and elements may have used any of our builds. Put on one zero, their energies agreed within 0.13 meV per atom in nine of ten, but about one magnetic run in fifty ended in another state."}, "notes": ["The moments are spins alone, and a site's is that within a sphere whose radius is about 0.4 of its atom's shortest bond.", "A label such as Cl4 counts that element's sites, in the structure's order.", "In our tests on five chlorides and bromides, the gap in r²SCAN with a U was up to 1.5 eV too narrow.", "With a U, an order of the d orbitals can distort a crystal far more than it really does."], "caution": "Some of these results are doubtful; see the notes after them.", "structure": {"cell": {"a": 6.792, "b": 6.832, "c": 8.133, "beta": 107.31}, "sites": [["K", "2a", 0.2494, 0, 0.0607], ["Na", "2a", 0.2187, 0.0008, 0.5559], ["Fe", "2a", 0.2443, 0.4836, 0.3288], ["Cl", "2a", 0.0087, 0.7357, 0.2735], ["Cl", "2a", 0.0117, 0.7354, 0.732], ["Cl", "2a", 0.4322, 0.4413, 0.136], ["Cl", "2a", 0.4656, 0.3688, 0.5858]], "relaxed_in": "r²SCAN+U+rVV10 (U = 2.5 eV on Fe)", "starting_structure": "a calculated one from the Alexandria database"}, "values": {"magnetic_order": "antiferromagnetic", "kind_of_order_is_decided_in_this_method": true, "net_moment_μB_per_formula_unit": 0.0, "site_moments_μB": {"Fe": [3.49, -3.49], "Cl4": [0.03, -0.03], "Cl3": [0.04, -0.04], "Cl2": [0.04, -0.04], "Cl1": [0.04, -0.04]}, "list_of_orders": [{"order": "spins opposed in all of the Fe–Fe pairs at 5.07 Å, none at 6.00 Å, all at 6.38 Å and all at 6.79 Å", "energy_meV_per_magnetic_atom": -2.3}, {"order": "spins opposed in all of the Fe–Fe pairs at 5.07 Å, none at 6.00 Å, none at 6.38 Å and all at 6.79 Å", "energy_meV_per_magnetic_atom": -2.3}, {"order": "the ground state's order (spins opposed in all of the Fe–Fe pairs at 5.07 Å, all at 6.00 Å, all at 6.38 Å and none at 6.79 Å)", "energy_meV_per_magnetic_atom": -2.1}, {"order": "spins opposed in all of the Fe–Fe pairs at 5.07 Å, all at 6.00 Å, none at 6.38 Å and none at 6.79 Å", "energy_meV_per_magnetic_atom": -2.1}, {"order": "parallel spins", "energy_meV_per_magnetic_atom": 0}]}, "ground_state": {"method": "r²SCAN+U+rVV10", "program": "dft", "energy_above_hull_meV_per_atom": 67}, "notes_on_the_results": {"notes": ["By their coarse meshes of k-points, the list's energies can be several meV off.", "The crystal's relaxation moved far from the starting structure.", "The crystal's relaxation began in space group P2_1/m with 14 atoms in the primitive cell, and didn't keep that symmetry.", "Spins are opposed in all of the Fe–Fe pairs at 5.07 Å and in all at 6.00 Å. The spins form alternating (010) layers, 3.4 Å apart.", "This is the lowest state found from 11 collinear starts. The list's distances and energies, per Fe, are from rougher runs with fewer k-points, on the structure relaxed from parallel spins. With the full k-points, and relaxed only where that promised a gain, this state lies 2.1 meV per Fe below parallel spins. Relaxing this order promised next to no gain, so its structure is the one to which the parallel start relaxed. The order that is lowest in the list has no final run to set against this one, so the pattern of the opposed spins is in doubt. The list leaves out further states, from −1.7 up.", "The electrons with a U may settle in several states, and this is the lowest that a search found in this cell. The orbitals with a U have less symmetry than the starting structure, and the atoms were free to follow. A run that starts from free atoms' orbitals, with high parallel spins, ends instead in another insulating state. That lies 2 meV per atom above the lowest state that a search of the orbitals finds, with both on a starting guess that a learned potential had relaxed and DFT hadn't."]}}